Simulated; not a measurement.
{"formula": "Sc4Mo2Al3C3", "space_group": "C2/c", "property": "orbital make-up of the electronic states", "method": {"name": "r²SCAN, with Löwdin's projections of the states", "program": "our DFT code", "known_error": "In our tests on 61 crystals, our DFT code and VASP agreed within 0.05 eV on a centre and 1 point on a share nine times in ten, but another choice of orbitals often changes a share by 10 to 60% of itself, and typically moves a centre by 0.1 eV, or by 0.3 for an early metal's d and 0.7 for a metal's p."}, "notes": ["Our DFT code projects the states on free atoms' orbitals, made orthogonal by Löwdin's method, and our own script averages over energy, so counts and shares are approximate.", "A shell's centre is the mean energy of the middle 80% of its filled states, over all its element's atoms, and its marks are the means around their 10% and 90% points. Its count includes its share of the bonds, so a formally empty shell has one too.", "Energies are from the Fermi level, and states are counted down to −17 eV. A shell may have gaps between its marks, so its centre is a mean and needn't be a level. Weight in a distant band can pull a mark far out, and the centre too.", "Densities of states are of both spins, and are converged to about 5%, except beside narrow peaks and in dips. Those at the Fermi level are averaged over about 0.1 eV, so beside a steep edge they take in its tail.", "The rest of the states lies in shells that aren't named, such as most elements' outer s, or in no orbital, as between the atoms. Most metals' empty p shells aren't projected on, so their neighbours' counts and shares take in part of that weight.", "The d shell of Sc is wide enough to take in part of the neighbours' states, so its weight in the filled states and at the Fermi level can be too high."], "structure": {"cell": {"a": 9.613, "b": 5.598, "c": 14.232, "beta": 103.43}, "sites": [["Sc", "8f", 0.1143, 0.0739, 0.0919], ["Sc", "8f", 0.2144, 0.0891, 0.4079], ["Mo", "8f", 0.0618, 0.4128, 0.9255], ["Al", "4e", 0, 0.859, 0.25], ["Al", "8f", 0.1389, 0.4444, 0.2482], ["C", "4c", 0.25, 0.25, 0], ["C", "8f", 0.0791, 0.2623, 0.5]], "relaxed_in": "r²SCAN", "starting_structure": "a calculated one from the Open Quantum Materials Database"}, "values": {"filled_shells": {"Sc 3d": {"electrons_per_atom": 1.8, "centre_eV": -2.19, "lower_mark_eV": null, "upper_mark_eV": -0.4}, "Mo 4d": {"electrons_per_atom": 5.1, "centre_eV": -2.9, "lower_mark_eV": null, "upper_mark_eV": -0.6}, "Al 3p": {"electrons_per_atom": 2.3, "centre_eV": -2.44, "lower_mark_eV": -6.1, "upper_mark_eV": -0.7}, "C 2p": {"electrons_per_atom": 3.3, "centre_eV": -3.4, "lower_mark_eV": -4.8, "upper_mark_eV": -1.6}}, "states_at_the_fermi_level_per_eV_per_atom": 0.41, "mean_states_per_eV_per_atom_in_ranges_from_the_fermi_level": {"−1.5 to 0 eV": 0.59, "−0.3 to 0 eV": 0.45, "0 to 0.3 eV": 0.39, "0 to 1.5 eV": 0.38}, "shares_at_the_fermi_level_percent": {"Sc 3d": 37, "Mo 4d": 30, "Al 3p": 18, "C 2p": 8, "the rest": 8}, "states_at_the_fermi_level_per_eV_per_atom_of_its_element": {"Sc 3d": 0.46, "Mo 4d": 0.74, "Al 3p": 0.3, "C 2p": 0.13}}, "ground_state": {"method": "r²SCAN", "program": "our DFT code", "energy_above_hull_meV_per_atom": 18, "magnetic_order": "none"}, "notes_on_the_results": {"notes": ["Part of Sc 3d lies far down, among the s bands, which pull its lower mark down to −6.8 eV, so that isn't given as a value.", "Part of Mo 4d lies far down, among the s bands, which pull its lower mark down to −6.7 eV, so that isn't given as a value.", "Within 1.5 eV of the Fermi level the density of states, per eV and atom and averaged over about 0.1 eV, is highest (0.85) at −1.40 eV. It stays above half of that from −1.58 to −0.63 eV, which reaches beyond those 1.5 eV. Within 1.5 eV of the Fermi level it is lowest (0.20) at +0.75 eV."]}, "run_times": {"this_property": ["Our DFT code, r²SCAN single point with density of states (24 atoms, 8×8×8 k-mesh, 14×14×14 k-mesh for the density of states): 9.7 min on 16 vCPUs (Intel Xeon)."]}}